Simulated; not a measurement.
{"formula": "Hf5SnSb2", "space_group": "I4/mcm", "property": "Mössbauer parameters", "of": {"nucleus": "121Sb"}, "method": {"name": "r²SCAN", "program": "dft", "known_error": "In our tests its isomer shifts missed 16 measured ones by 0.5 mm/s on average, and its quadrupole couplings missed 83 measured ones of various elements, three of them Sb's, by 10% in the median."}, "notes": ["The parameters are for atoms at rest. Velocities are for the γ ray of 37.13 keV. The coupling is eQVzz, for the ground level's tabulated quadrupole moment Q of −543 mb (Stone, IAEA, INDC(NDS)-0833, 2021).", "The isomer shift is against InSb, from the density at the nucleus by a straight line that is fitted to the measured shifts of 16 sites. In our tests that line put InSb itself at +0.47 mm/s, and not at zero. How well it ranks similar crystals hasn't been tested.", "Spin–orbit coupling is left out, which can move the gradients at and beside Hf, Sn and Sb. In our tests it moved some heavy elements' by next to nothing, and Bi's in Bi₂Se₃ by over half."], "structure": {"cell": {"a": 11.021, "c": 5.667}, "sites": [["Hf", "4b", 0, 0.5, 0.25], ["Hf", "16k", 0.0754, 0.2242, 0], ["Sn", "4a", 0, 0, 0.25], ["Sb", "8h", 0.1653, 0.6653, 0]], "relaxed_in": "r²SCAN", "starting_structure": "a guess, made by putting other elements into another crystal's structure, and relaxing or resizing it with learned potentials"}, "values": {"sites": {"Sb": {"isomer_shift_mm_per_s": 2.47, "quadrupole_coupling_mm_per_s": -6.85, "Vzz_1e21_V_per_m2": 15.6, "asymmetry": 0.39, "Vzz_axis": "along c"}}}, "ground_state": {"method": "r²SCAN", "program": "dft", "energy_above_hull_meV_per_atom": 6, "magnetic_order": "none"}, "notes_on_the_results": {"notes": ["By Löwdin's projections, Sb's valence shell holds 1.41 s and 3.61 p electrons, of which the p orbital along the axis of Vzz holds 1.14 electrons, and the two across it 1.23 each on average. These counts move charge from anions to cations, so they compare only between sites with like neighbours, and to about 0.03 electron. In our tests an imbalance of under 0.2 electron followed the gradient poorly. In a few test crystals an s electron was worth about −19 mm/s of shift, and a p electron +1."]}, "run_times": {"this_property": ["r²SCAN single point with electric field gradients, 2 runs (16 atoms): 26 s (320 k-points) and 39 s (648 k-points) on 16 vCPUs (Intel Xeon).", "r²SCAN single point (16 atoms, 320 k-points): 26 s on 16 vCPUs (Intel Xeon).", "Together these used 24 vCPU-minutes."]}}